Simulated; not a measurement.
{"property": "XPS core-level shifts at a defect", "host": "β-Ga₂O₃", "formula": "Ga2O3", "space_group": "C2/m", "defect": "N on a site of O next to Ti on a site of Ga", "symbol": "N_O–Ti_Ga(0)", "charge": 0, "series": ["Core-level shifts of N in β-Ga₂O₃", "Core-level shifts of Ti in β-Ga₂O₃", "Core-level shifts of the host's atoms around a guest on a site of O next to Ti on a site of Ga in β-Ga₂O₃"], "method": "Every value is calculated by DFT, and not measured, in the plane-wave PAW program VASP 6.6.1. The cell has 170 sites, on a lattice from r²SCAN in our DFT code, with one mean-value k-point, a cutoff of 410 eV, a finer grid for the density than usual and the PAW files Ga_d_GW, N, O and Ti_sv. The start is the lowest state of this charge in an earlier search of many sites, shapes and spins, in r²SCAN and HSE06. Its relaxation is in the meta-GGA r²SCAN, as a closed shell. That state's bonds, charges and core levels are used to choose at most three atoms, within 5.5 Å of the defect. On that structure, r²SCAN, the screened hybrid HSE06 and the GGA PBEsol give each one's binding energy as the difference of two total energies (ΔSCF), without and with a whole core hole. Its electron leaves the cell, the valence electrons relax, and the atoms and the other core electrons are held. The hole has no spin, and there is no spin–orbit coupling. Such an energy holds a constant of the PAW file, so only its shift is given, from a reference in the same supercell. Our own code aligns each cell with the perfect one by its far atoms' core levels, and takes out the potential of a charged defect's images, as Kumagai and Oba's point charges (Phys. Rev. B 89, 195205) in the crystal's calculated static permittivity. Bader charges are from critic2, with the smooth valence density summed in the whole density's basins, so they can differ from all-electron ones. The warm-ups start from neutral atoms' density, which in a charged cell draws a harmless warning from VASP's mixer (BRMIX).", "definitions": "A positive shift is to a higher binding energy. It's that between two peaks of one sample, with one Fermi level, in the limit of few defects. A defect that moves the Fermi level also moves all the peaks together, which isn't counted. A charged defect's own potential is counted, with no screening by free carriers or by a nearby defect of the other sign. The initial-state part is from the Kohn–Sham core level in the ground state, and the screening part is the rest, which is negative where the electrons screen the hole better than at the reference. The final state is the one that an SCF with a closed shell reached, and there are no satellites, widths or intensities. Few atoms lie beside a dilute defect, so a shift doesn't show that its peak could be seen. A small v is a vacancy.", "lab_check": "This method missed its lab check, whose mark was a mean miss of 25%. On 36 shifts of a host's atom with one or two known bonds changed, r²SCAN's mean miss was 0.63 eV, or 56% of the measured shifts' mean size (59% in HSE06 and 52% in PBEsol). Of the 34 that were measured at 0.3 eV or more, it gave 33 the right sign and 1 almost no shift, but it gave the smaller shift of Si–H in silicon the wrong sign. All are lines of O, C, Si, Ge or As, so no metal's line was checked, and none was measured at a lone defect in a bulk crystal. They are of the same bond at a surface, at an interface or in a film, where its strain, screening and charge differ. Our shift was too large in 13 of the 14 where our defect was charged (mostly O–H), and too small in 15 of the 22 where it was neutral. On 6 shifts between two forms of a guest, mostly in heavily doped or implanted samples, r²SCAN's mean miss was 2.55 eV (89%), with every sign right. Most of that miss is from two shifts in SiO₂ between forms of opposite charge, which it made about 2.5 times too large.", "known_error": "In our tests in r²SCAN, a cell about twice as large moved 35 shifts at 16 charged defects by a mean 0.02 eV (1.5% of their mean size) and at most 0.08, and 12 shifts at 6 neutral ones by a mean 0.04 eV (6%) and at most 0.15, at a deep defect in silicon. A cutoff of 600 eV with harder PAW files for the light elements moved 20 shifts by a mean 0.01 eV (0.7%). Like atoms' core levels in the perfect cells differ by up to 0.04 eV, and mostly by under 0.01, so a shift of under 0.1 eV means little. Searching 61 defects again, with three times the random moves, found a lower state at 7 of their 183 stable charges (4%).", "lines": [{"line": "N 1s", "atom": "N1", "which": "the defect's own N", "neighbours_in_r²SCAN": "1 Ti at 1.80 Å and 2 Ga at 1.85 Å", "Bader_charge_in_r²SCAN_e": -1.47, "against": "the line of N_O(-1) in the same crystal", "shift_eV": {"r²SCAN": 0.5, "HSE06": 0.52, "PBEsol": 0.42}, "agreement_between_methods": "The three methods agree on the sign. They span 0.10 eV, or 21% of their mean size.", "parts_in_r²SCAN_eV": {"initial_state": 0.58, "screening": -0.08}, "alignment_and_images_included_in_r²SCAN_eV": 0.33, "reference_sites_in_r²SCAN": [{"neighbours": "4 Ga at 1.85 to 1.97 Å", "Bader_charge_e": -1.59}]}, {"line": "Ti 2p", "atom": "Ti2", "which": "the defect's own Ti", "neighbours_in_r²SCAN": "1 N at 1.80 Å and 5 O at 1.95 to 2.17 Å", "Bader_charge_in_r²SCAN_e": 2.23, "against": "the line of Ti_Ga(+1) in the same crystal", "note": "With the hole in the reference the lowest empty level lies only 0.13 eV in PBEsol above the highest filled one, at this k-point. So some charge may have fallen towards that hole, or another final state may lie close by, and this shift is less sure.", "shift_eV": {"r²SCAN": -1.48, "PBEsol": -1.35}, "no_value": {"HSE06": "A run crashed, or passed its limit of time or memory."}, "agreement_between_methods": "The two methods agree on the sign. They span 0.13 eV, or 9% of their mean size.", "parts_in_r²SCAN_eV": {"initial_state": -1.58, "screening": 0.1}, "alignment_and_images_included_in_r²SCAN_eV": -0.29, "reference_sites_in_r²SCAN": [{"neighbours": "6 O at 1.88 to 2.10 Å", "Bader_charge_e": 2.35}]}, {"line": "Ga 2p", "atom": "Ga4", "which": "the Ga whose bonds the defect changes most, or one of several such, which is on or near a site of its own, 1.9 Å from the nearest part of the defect", "neighbours_in_r²SCAN": "1 N at 1.85 Å and 3 O at 1.85 to 1.88 Å", "Bader_charge_in_r²SCAN_e": 1.84, "against": "the line of Ga on the same kind of site in the perfect crystal", "shift_eV": {"r²SCAN": -0.39, "HSE06": -0.41, "PBEsol": -0.35}, "shift_from_the_mean_line_of_all_its_sites_eV": {"r²SCAN": -0.35, "HSE06": -0.36, "PBEsol": -0.29}, "agreement_between_methods": "The three methods agree on the sign. They span 0.06 eV, or 16% of their mean size.", "parts_in_r²SCAN_eV": {"initial_state": -0.19, "screening": -0.2}, "alignment_and_images_included_in_r²SCAN_eV": 0.03, "reference_sites_in_r²SCAN": [{"is_this_atom's": true, "share": 0.5, "neighbours": "4 O at 1.84 to 1.87 Å", "Bader_charge_e": 1.91, "shift_from_the_mean_eV": 0.04}, {"share": 0.5, "neighbours": "6 O at 1.94 to 2.08 Å", "Bader_charge_e": 2.0, "shift_from_the_mean_eV": -0.04}]}], "structure_in_r²SCAN": {"shape": "One N lies on a 3-fold site of O, with 1 Ti at 1.80 Å and 2 Ga at 1.85 Å. One Ti lies on a 6-fold site of Ga, with 1 N at 1.80 Å and 5 O at 1.95 to 2.17 Å. Those two atoms are 1.80 Å apart. The site of O that holds N is of kind 2 of 3, which has 3 Ga at 1.84 to 1.94 Å in the perfect crystal. The site of Ga that holds Ti is of kind 2 of 2, which has 6 O at 1.94 to 2.07 Å in the perfect crystal.", "largest_force_eV_per_Å": 0.03, "triplet_above_the_closed_shell_at_this_structure_and_k_point_eV": 2.89, "nearest_and_most_shifted_atoms": {"columns": "atom, x, y and z (Å from the defect's middle), Bader charge (e), and initial-state shift (eV; Ga 2p, N 1s, O 1s and Ti 2p) from its own site in the perfect crystal, or for one of the defect's own atoms from its reference", "rows": ["N1 -0.889 0.000 -0.137 -1.47 +0.58", "Ti2 0.889 0.000 0.137 +2.23 -1.58", "Ga3 -1.915 1.515 -0.422 +1.85 -0.19", "Ga4 -1.914 -1.516 -0.425 +1.84 -0.19", "O5 1.372 1.525 -0.977 -1.27 +0.27", "O6 1.372 -1.524 -0.977 -1.27 +0.27", "O7 0.840 -1.520 1.602 -1.31 +0.03", "O8 0.839 1.521 1.603 -1.31 +0.03", "O9 2.920 -0.001 0.906 -1.32 -0.24", "O10 -1.512 0.001 2.633 -1.30 +0.00", "O11 -2.395 -1.533 -2.209 -1.30 -0.07", "O12 -2.393 1.536 -2.208 -1.30 -0.07", "O13 -3.260 -1.536 0.886 -1.31 -0.07", "O14 -3.261 1.538 0.887 -1.31 -0.06", "O15 -0.112 0.001 -3.043 -1.30 +0.09", "O16 -0.908 3.050 -0.145 -1.30 -0.03", "Ga17 0.989 3.069 0.205 +2.00 +0.13", "Ga18 0.877 1.527 -2.763 +1.91 +0.15", "Ga19 0.875 -1.526 -2.764 +1.91 +0.15"]}, "references": {"N_O(-1)": "One N lies on a 4-fold site of O, with 4 Ga at 1.85 to 1.97 Å. The site of O that holds N is of kind 1 of 3, which has 4 Ga at 1.87 to 2.07 Å in the perfect crystal.", "Ti_Ga(+1)": "One Ti lies on a 6-fold site of Ga, with 6 O at 1.88 to 2.10 Å. The site of Ga that holds Ti is of kind 2 of 2, which has 6 O at 1.94 to 2.08 Å in the perfect crystal."}, "primitive_cell_Å": ["0.0000 3.0398 0.0000", "-1.3888 0.0000 5.6410", "6.1283 -1.5199 0.0022"], "supercell_matrix": [[-2, -2, -1], [-4, 1, 0], [1, -1, -2]], "nearest_image_Å": 12.6}, "run_times": ["r²SCAN relaxation in VASP, with core levels and a triplet's single point, 3 runs (170 atoms): 1,278 to 3,120 s each on 16 vCPUs (AMD EPYC).", "r²SCAN relaxation of the perfect cell in VASP, with core levels (170 atoms): 1,010 s on 16 vCPUs (AMD EPYC).", "r²SCAN single point in VASP, and its Bader charges in critic2, 4 runs (170 atoms): 513 to 809 s each on 16 vCPUs (AMD EPYC, Intel Xeon).", "r²SCAN single points without a core hole and with each, in VASP, from a semilocal warm-up, 5 runs (170 atoms): 1,488 to 2,583 s each on 16 vCPUs (AMD EPYC, Intel Xeon).", "HSE06 single point without a core hole, in VASP, from a semilocal warm-up, 4 runs (170 atoms): 2,293 to 3,165 s each on 16 vCPUs (AMD EPYC, Intel Xeon).", "HSE06 single point with a core hole, in VASP, from a semilocal warm-up, 9 runs (170 atoms): 2,048 to 23,699 s each on 16 vCPUs (AMD EPYC, Intel Xeon).", "PBEsol single points without a core hole and with each, in VASP, from a semilocal warm-up, 5 runs (170 atoms): 427 to 1,730 s each on 16 vCPUs (AMD EPYC, Intel Xeon).", "PBEsol single point without a core hole, in VASP, from a semilocal warm-up (170 atoms): 371 s on 16 vCPUs (AMD EPYC).", "HSE06 single point in VASP, with no result as it passed its time limit: 25,204 s on 16 vCPUs (Intel Xeon)."]}